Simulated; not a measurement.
{"property": "migration barrier of a dopant or an impurity", "host": "SnO", "host_structure": "tetragonal", "guest": "Al", "defect": "interstitial Al", "charge": 3, "unpaired_electrons": 0, "choice_of_charge": "A rough first look in r²SCAN tried the charges +3 and +1. This one was taken as the lowest of those over part of the gap. It needn't be the stable one at a given Fermi level.", "definition": "The highest point of the lowest path that was found on which the guest can travel without end in at least one direction, counted from the defect's lowest form (a form is a relaxed local minimum), at a fixed charge and spin. As for diffusion in equilibrium, the path needn't pass through that form, though a guest that starts there has to get out of it first. The guest may take a host atom's site while that atom stays beside it (within 3.3 Å for the lowest form, unless the path has a lower one, and about 4.7 Å on the way, or 0.3 Å more in the larger cell). It leaves out the energy to form the defect, and any trapping at others.", "method": "Plane-wave PAW DFT in our DFT code, on the host's r²SCAN lattice, with the supercell fixed and all atoms free. Forms were relaxed from many starts and joined by climbing-image elastic bands, in r²SCAN at 420 eV, in 64 sites with one mean-value k-point. The search then went on from its low forms and hops in 216 sites with one mean-value k-point. In all it took 112 relaxations and 85 bands in r²SCAN. r²SCAN's barrier is from single points on the deciding structures, at 520 eV with 2×2×2 k-points. HSE06's adds to each of those the change from r²SCAN to HSE06 in the 64-site cell, where both relaxed the forms and the bands. HSE06 had no search of its own. The barrier has no spin polarisation. Single points at 420 eV, with the searches' k-points, then tested the lowest form and the highest saddle against r²SCAN's triplet and, if that lay under 2.5 eV above, against a start with opposite spins. Warnings about magnetism can come from those. A charged cell has a uniform background, and no correction, which would nearly cancel in a barrier. There is no zero-point, thermal, spin–orbit or added dispersion term.", "known_errors": "Against measured barriers of interstitials, r²SCAN missed 13 in covalent semiconductors, mostly silicon, by 0.11 eV on average (at worst 0.75 too low); 5 of H, Li and He in TiO₂, SnO₂ and In₂O₃ by 0.42 eV on average (at worst 1.15 too low); and 10 loosely measured ones, most in nitrides, by 0.43 eV on average (at worst 1.15 too low). HSE06 did about as well. None was of a halogen or in HfO₂, ZrO₂ or Al₂O₃, and a measured barrier can include trapping or be along a harder direction. The search can miss a lower form or path. A second one, with other random starts and twice the effort, moved 3 of 97 barriers by over 0.1 eV. VASP, on the same structures, came within 0.02 eV of 18 r²SCAN barriers of closed-shell defects in hosts with a gap, on average, and 0.11 at worst.", "doubts": ["Some of these results are doubtful; see the notes after them."], "migration_barrier_eV": {"r2SCAN": 1.88, "HSE06": null}, "r2SCAN_barrier_is_for_travel": "within the (0 0 1) plane", "why_null": {"HSE06": "The lowest form slid away in the smaller cell, where HSE06's change is taken."}, "directions": {"about": "These are r²SCAN's as relaxed, and those by extent count from form A. Directions and planes are in the conventional cell, and stand for their equivalents, which together may span more dimensions than one path does. All but the lowest had a lighter search, and so are upper bounds.", "r2SCAN_barriers_by_extent_of_travel_eV": {"within the (0 0 1) plane": 1.88, "in all three dimensions": 2.5}}, "path": {"about": "Structures and energies here are r²SCAN's as relaxed, before the final single points, and energies count from form A. A letter stands for all of a form's copies by symmetry, and a hop may be taken either way. Up to five of the lowest forms are listed, with those on the path. Other atoms than those named may lie well off their sites.", "forms": {"A": {"r2SCAN_energy_eV": 0.0, "is": "Al between the sites, with a displaced Sn atom 2.7 Å from it. Nearest to the guest are 4 O at 1.83 to 1.88 Å."}, "B": {"r2SCAN_energy_eV": 0.06, "is": "Al between the sites, with a displaced Sn atom 2.6 Å from it. Nearest to the guest are 4 O at 1.87 Å."}, "C": {"r2SCAN_energy_eV": 0.38, "is": "Al between the sites. Nearest to the guest are 4 O at 1.79 to 1.89 Å."}, "D": {"r2SCAN_energy_eV": 0.52, "is": "Al between the sites. Nearest to the guest are 3 O at 1.75 to 1.77 Å."}, "E": {"r2SCAN_energy_eV": 1.31, "is": "Al between the sites. Nearest to the guest are 2 O at 1.73 to 1.74 Å."}}, "hops": [{"hop": 1, "between": ["C", "A"], "largest_moves": "O by 0.9 Å", "r2SCAN_energies_along_it_eV": [0.37, 0.38, 0.24, 0.06, 0.0]}, {"hop": 2, "between": ["C", "D"], "largest_moves": "Al by 1.0 Å and Sn by 0.8 Å", "r2SCAN_energies_along_it_eV": [0.37, 0.43, 0.72, 0.62, 0.52]}, {"hop": 3, "between": ["E", "D"], "largest_moves": "Al by 0.7 Å, O by 0.6 Å and O by 0.6 Å", "r2SCAN_energies_along_it_eV": [1.31, 1.32, 0.69, 0.53, 0.51]}, {"hop": 4, "between": ["E", "C"], "largest_moves": "Al by 2.1 Å and O by 1.1 Å", "r2SCAN_energies_along_it_eV": [1.31, 1.35, 1.34, 1.47, 1.88, 0.92, 0.57, 0.37], "is_the_highest": true}], "a_sequence_of_hops_that_repeats": [1, 2, 3, 4, 1], "at_the_highest_saddle": "Nearest to the guest are 2 O at 1.71 to 1.73 Å."}, "r2SCAN_as_relaxed_by_sites_in_the_supercell_eV": {"64": 1.76, "216": 1.88, "64, for the larger cell's form and saddle": 1.76}, "structures": {"about": "The cells are the host's r²SCAN ones. The atoms are those within 4.5 Å of the guest, in Å from it, as r²SCAN relaxed them. The saddle needn't lie beside the lowest form.", "space_group": "P4/nmm (129)", "conventional_cell_ang": [[3.808, 0.0, 0.0], [0.0, 3.808, 0.0], [0.0, 0.0, 4.94]], "supercell_ang": [[-11.423, 11.423, 0.0], [-11.423, -11.423, 0.0], [11.423, 0.0, 14.819]], "lowest_form": ["Al 0.00 0.00 0.00", "O 0.00 -1.82 -0.16", "O -1.83 0.00 -0.24", "O 1.83 0.00 -0.24", "O 0.00 1.78 -0.59", "Sn 0.00 1.28 2.41", "Sn -1.98 -2.04 -1.24", "Sn 1.98 -2.04 -1.24", "Sn -2.09 1.86 -1.42", "Sn 2.10 1.86 -1.42", "Sn 0.00 3.56 0.74", "Sn 0.00 -0.06 -3.77", "Sn -3.74 -0.03 1.11", "Sn 3.74 -0.03 1.11", "Sn 0.00 -3.76 1.17", "O 1.90 3.67 -0.12", "O -1.90 3.67 -0.12", "O -3.78 -1.93 0.02", "O 3.79 -1.93 0.02", "O -3.83 1.83 -0.06", "O 3.84 1.83 -0.07", "O 1.88 -3.82 0.03", "O -1.88 -3.82 0.03"], "highest_saddle": ["Al 0.00 0.00 0.00", "O -1.32 0.68 -0.85", "O 0.51 -1.36 -0.94", "O 1.21 2.09 -0.50", "Sn 2.07 0.88 1.08", "Sn -1.22 -1.68 -2.25", "O 3.10 0.25 -0.60", "Sn -3.20 0.49 0.19", "Sn -0.95 -1.29 2.85", "O -2.96 -1.47 -0.90", "Sn -1.24 2.43 -2.09", "Sn 0.84 -3.33 0.19", "O -1.08 -3.44 -1.04", "Sn 2.97 -1.40 -2.02", "Sn -0.99 2.40 2.93", "Sn 2.84 2.25 -1.95", "O -3.10 2.52 -1.02", "O -1.00 0.54 4.08", "O 2.73 -3.14 -0.87", "O -0.88 4.10 -0.82", "O 0.94 -1.28 3.97", "Sn 0.97 4.20 0.30", "Sn 2.93 -1.36 3.03"]}, "notes_on_the_results": {"doubts": ["The lowest form's or the saddle's largest moves, in the smaller cell and then in HSE06, add up to over 0.8 Å, so HSE06's value is less sure."]}, "warnings_in_any_run_including_those_set_aside": {"cutoff_below_recommended": "The cutoff of 420 eV is below the recommended 500 eV.", "neb_end_point": "The first end point has a residual force of 0.382 eV/Å, so the barrier from this end point is underestimated.", "lost_moment": "An atom or the cell lost its initial magnetic moment."}, "run_times": ["a first look at one charge, with several r²SCAN relaxations side by side, in our DFT code (65 atoms): 198 s on 16 vCPUs (AMD EPYC).", "a stretch of the search, which is many r²SCAN relaxations and elastic bands, in our DFT code, 6 runs (65 to 217 atoms): 725 to 7,055 s each on 16 vCPUs (AMD EPYC).", "r²SCAN single point, in our DFT code, 2 runs (65 atoms): 15 s each on 16 vCPUs (AMD EPYC).", "r²SCAN single point, at the higher cutoff and on the finer mesh, in our DFT code, 4 runs (217 atoms): 367 to 420 s each on 16 vCPUs (AMD EPYC).", "relaxations in r²SCAN and then in HSE06, in our DFT code, 2 runs (65 atoms): 126 to 144 s each on 16 vCPUs (AMD EPYC).", "elastic bands in r²SCAN and then in HSE06, with their ends' relaxations, in our DFT code, 2 runs (65 atoms): 659 to 747 s each on 16 vCPUs (AMD EPYC).", "HSE06 single point, in our DFT code (65 atoms): 49 s on 16 vCPUs (AMD EPYC).", "r²SCAN single points that test a closed shell against spin-polarised states, in our DFT code (217 atoms): 856 s on 16 vCPUs (AMD EPYC).", "r²SCAN and HSE06 single points that test a closed shell against spin-polarised states, in our DFT code, 2 runs (65 atoms): 465 to 506 s each on 16 vCPUs (AMD EPYC)."]}